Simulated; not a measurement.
{"formula": "Zr2MoSi2", "space_group": "P4/mbm", "property": "Bader charges", "method": {"name": "r²SCAN, with Bader's analysis of the density", "program": "our DFT code", "known_error": "In our tests on over 100 crystals, our DFT code's and VASP's mean charges of an element differed by 0.01 e in the median, and by about 0.3 e at most, in perchlorates, where our DFT code's match a calculation with all the electrons."}, "notes": ["A Bader charge is not an oxidation state: in a salt it's usually smaller, and in an alloy it also counts how the atoms share the space.", "Our own script averages the atoms' charges, and gives any maximum of the density on a bond between two like atoms of a non-metal or metalloid to those atoms.", "Electrons between the atoms, as in an electride, count as an atom's unless the density has a maximum there."], "structure": {"cell": {"a": 6.714, "c": 3.796}, "sites": [["Zr", "4g", 0.175, 0.675, 0], ["Mo", "2b", 0, 0, 0.5], ["Si", "4h", 0.3726, 0.8726, 0.5]], "relaxed_in": "r²SCAN", "starting_structure": "a calculated one from the Alexandria database"}, "values": {"mean_charges_e": {"Zr": 1.46, "Mo": -0.27, "Si": -1.32}, "mean_basin_volumes_Å3": {"Zr": 13.9, "Mo": 20.2, "Si": 18.7}}, "ground_state": {"method": "r²SCAN", "program": "our DFT code", "energy_above_hull_meV_per_atom": 8, "magnetic_order": "none"}, "run_times": {"this_property": ["Our DFT code, r²SCAN single point with Bader charges (10 atoms, 504 k-points): 30 s on 4 vCPUs (AMD EPYC)."]}}